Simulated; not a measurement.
{"formula": "BaAg8S5", "space_group": "P2_1/m", "property": "elastic stiffness", "method": {"name": "r²SCAN, from the stresses under strains of about 1% with the atoms relaxed, at 0 K", "program": "dft", "known_error": "In our tests of r²SCAN on semiconductors and insulators without moments, the bulk modulus was typically 6% from the measured one (167 crystals), and the shear modulus 4%, mostly too high (57)."}, "notes": ["The constants are the independent ones, in Voigt's notation, with x along a and y in the plane of a and b.", "The first three moduli are a polycrystal's, as Hill's means of Reuss's and Voigt's bounds, and they give the sound speeds and the Debye temperature. The hydrostatic bulk modulus is a single crystal's, in the limit of zero pressure. The minimum conductivity is Cahill's estimate of what vibrations alone would carry in the same solid fully disordered, at high temperature, and isn't the crystal's.", "An elastically stable crystal can still have unstable vibrations.", "The remaining notes are on the crystal's structure and ground state.", "r²SCAN puts Cu's and Ag's filled d levels too high, so such a compound's gap is typically 0.6 to 1.1 eV too narrow, and can close."], "structure": {"cell": {"a": 7.863, "b": 17.432, "c": 9.006, "beta": 108.35}, "sites": [["Ag", "2a", 0, 0, 0], ["Ag", "2d", 0.5, 0, 0.5], ["Ag", "4f", 0.0654, 0.1614, 0.8733], ["Ag", "4f", 0.0628, 0.0047, 0.3525], ["Ag", "4f", 0.1115, 0.1608, 0.543], ["Ag", "4f", 0.1228, 0.1627, 0.221], ["Ag", "4f", 0.2464, 0.5979, 0.9219], ["Ag", "4f", 0.3141, 0.0477, 0.7859], ["Ag", "4f", 0.3691, 0.0479, 0.15], ["Ba", "2e", 0.5707, 0.25, 0.7499], ["Ba", "2e", 0.6079, 0.25, 0.2899], ["S", "2e", 0.8868, 0.25, 0.0708], ["S", "2e", 0.9155, 0.25, 0.6247], ["S", "4f", 0.2195, 0.5707, 0.638], ["S", "4f", 0.2279, 0.5736, 0.2015], ["S", "4f", 0.3756, 0.135, 0.4569], ["S", "4f", 0.404, 0.1512, 0.975]], "relaxed_in": "r²SCAN", "starting_structure": "a measured one from the Crystallography Open Database"}, "values": {"bulk_modulus_GPa": 52.4, "shear_modulus_GPa": 14.4, "young_modulus_GPa": 39.5, "poisson_ratio": 0.37, "elastically_stable": true, "elastic_constants_GPa": {"C11": 67.0, "C12": 47.1, "C13": 40.2, "C22": 74.6, "C23": 43.2, "C33": 70.4, "C44": 12.7, "C55": 15.2, "C66": 17.9, "C15": 0.4, "C25": -0.9, "C35": 1.9, "C46": 0.5}, "density_g_per_cm3": 6.58, "hydrostatic_bulk_modulus_GPa": 52.2, "bulk_modulus_bounds_GPa": [52.2, 52.6], "shear_modulus_bounds_GPa": [14.2, 14.6], "universal_anisotropy_index": 0.16, "bulk_over_shear_modulus": 3.64, "young_moduli_along_x_y_z_GPa": [33.6, 36.5, 40.6], "linear_compressibilities_along_x_y_z_per_TPa": [7.41, 4.54, 7.21], "longitudinal_sound_speed_km_per_s": 3.3, "transverse_sound_speed_km_per_s": 1.48, "mean_sound_speed_km_per_s": 1.67, "debye_temperature_K": 180, "minimum_lattice_thermal_conductivity_W_per_m_K": 0.46}, "ground_state": {"method": "r²SCAN", "program": "dft", "energy_above_hull_meV_per_atom": 0, "magnetic_order": "none"}, "run_times": {"this_property": ["r²SCAN relaxation in a fixed cell for the elastic constants, 9 runs (56 atoms, 48 k-points): from 2.2 min (3 steps) to 7.2 min (5 steps) on 16 vCPUs (Intel Xeon), summing to 45 min.", "r²SCAN single point for the elastic constants (56 atoms, 48 k-points): 1.9 min on 16 vCPUs (Intel Xeon).", "Together these used 12 vCPU-hours."]}}